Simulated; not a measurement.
{"formula": "Y2PdGe", "space_group": "P2_1/m", "property": "relaxed structure and formation energy", "method": {"name": "r²SCAN", "program": "dft", "known_error": "On alloys and other crystals with few anions or none in our tests, it missed measured formation enthalpies by 0.05 eV per atom and volumes by 1.5% on average. Its competing phases and elements may have used any of our builds. Put on one zero, their energies agreed within 0.13 meV per atom in nine of ten, but about one magnetic run in fifty ended in another state."}, "notes": ["A learned potential took the relaxation's first steps, and DFT finished it. No distortion of lower symmetry was looked for, except any that an order of spins or orbitals brings, so the crystal may be unstable against one.", "The hull is built from a list of measured and predicted phases of these elements, in the same method. Most of those were relaxed by a learned potential and then loosely by DFT, which in a few left the potential's cell as it was.", "In our tests the cohesive energies of 22 transition metals missed by 0.4 eV per atom on average, and a compound carries its elements' errors in proportion.", "The states at the Fermi level are averaged over about 0.1 eV.", "A label such as Y1 counts that element's sites, in the structure's order.", "The formation energy is relative to hcp Y (ferromagnetic in r²SCAN, unlike the real metal; the moments lower that metal by about 40 meV per Y atom), fcc Pd (ferromagnetic in r²SCAN, unlike the real metal; the moments lower that metal by about 10 meV per Pd atom) and diamond Ge."], "structure": {"cell": {"a": 5.837, "b": 4.316, "c": 7.775, "beta": 110}, "sites": [["Y", "2e", 0.2224, 0.25, 0.4406], ["Y", "2e", 0.2234, 0.25, 0.918], ["Pd", "2e", 0.6477, 0.25, 0.2877], ["Ge", "2e", 0.6737, 0.25, 0.7942]], "relaxed_in": "r²SCAN", "before_relaxation": {"source": "a calculated one from the Alexandria database", "space_group": "P2_1/m", "cell": {"a": 5.853, "b": 4.335, "c": 7.8, "beta": 110.16}, "sites": [["Y", "2e", 0.2196, 0.25, 0.4388], ["Y", "2e", 0.2223, 0.25, 0.918], ["Pd", "2e", 0.647, 0.25, 0.2882], ["Ge", "2e", 0.6737, 0.25, 0.7936]]}}, "values": {"formation_energy_eV_per_atom": -0.978, "energy_above_hull_meV_per_atom": 8, "cohesive_energy_eV_per_atom": 5.03, "band_gap_eV": 0.0, "states_at_fermi_level_per_eV_per_atom": 0.17, "unenhanced_sommerfeld_coefficient_mJ_per_K2_per_mol_of_atoms": 0.39, "density_g_per_cm3": 6.44, "volume_Å3_per_atom": 23.0, "magnetic_order": "none", "dimensions_of_bonding": 3, "is_polar": false, "nearest_neighbours_Å": {"Pd–Ge": 2.79, "Y–Pd": 2.93}, "neighbours": {"Y1": "4 Pd (2 at 2.93, 1 at 3.10 and 1 at 3.15 Å), 3 Ge (2 at 3.02 and 1 at 3.09 Å) and 7 Y at 3.71 to 3.77 Å", "Y2": "3 Pd (2 at 2.93 and 1 at 3.09 Å), 4 Ge (3 at 3.02 and 1 at 3.09 Å) and 5 Y (1 at 3.71, 2 at 3.73 and 2 at 3.77 Å)", "Pd": "2 Ge at 2.79 Å and 7 Y at 2.93 to 3.15 Å", "Ge": "2 Pd at 2.79 Å and 7 Y (5 at 3.02 and 2 at 3.09 Å)"}, "lowest_mixture_of_other_formulas": [{"formula": "Y4Ge3", "space_group": "I-43d", "share_of_atoms": 0.438, "formation_energy_eV_per_atom": -1.013, "structure_is_by_analogy": true}, {"formula": "YPd", "space_group": "Cmcm", "share_of_atoms": 0.375, "formation_energy_eV_per_atom": -0.921, "structure_is_from": "the Materials Project"}, {"formula": "YPdGe", "space_group": "Pmmn", "share_of_atoms": 0.188, "formation_energy_eV_per_atom": -1.053, "structure_is_by_analogy": true}], "energy_above_that_mixture_meV_per_atom": 8}, "notes_on_the_results": {"notes": ["Learned potentials relaxed some other structures of this formula and put them higher, and DFT didn't calculate them. The nearest is in space group Fm-3m, and is estimated to lie about 125 meV per atom higher.", "The relaxed crystal is itself among the listed phases, one from Alexandria.", "No lower state came from starting with parallel spins.", "It has no gap, as the valence and conduction bands overlap, by at least 0.34 eV."]}, "run_times": {"relaxation_and_ground_state": ["The learned potential PET-MAD, first guess at the structure, which DFT may not use (8 atoms): 12 s on 4 vCPUs (AMD EPYC).", "r²SCAN single point, 2 runs (8 atoms): 12 s (200 k-points, light settings) and 19 s (48 k-points, spin-polarised) on 4 vCPUs (AMD EPYC).", "r²SCAN single point, 3 runs (8 atoms): from 8 s (200 k-points, spin-polarised, light settings) to 11 s (490 k-points) on 16 vCPUs (AMD EPYC), summing to 29 s.", "r²SCAN relaxation (8 atoms, 200 k-points, 6 steps): 12 s on 16 vCPUs (AMD EPYC).", "r²SCAN single point with band energies, 2 runs (8 atoms, 240 k-points): 13 s (bands at 327 k-points) and 25 s (bands at 1,162 k-points) on 16 vCPUs (AMD EPYC).", "r²SCAN single point with band energies, 2 runs (8 atoms, 240 k-points): 21 s (bands at 19 k-points) and 22 s (bands at 24 k-points) on 4 vCPUs (AMD EPYC).", "Together these used 27 vCPU-minutes."]}}